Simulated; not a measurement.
{"formula": "LiCa7Ge3H3", "space_group": "Pnma", "property": "point defect", "of": {"defect": "Na on Ca's site", "site": ["Ca", "8d", 0.0892, 0.1101, 0.945]}, "method": {"name": "r²SCAN supercell at one k-point, searched from several starting structures in PBEsol, corrected for its size, and set against HSE06's band edges", "program": "VASP 6.6.1, with our DFT code for the band edges and the permittivity, and pydefect 0.10.1 for the correction", "known_error": "Twenty-four acceptors' levels were 0.26 eV from measured ones on average, and mostly too deep; formation energies were 0.5 eV off for Schottky and Frenkel pairs, nearly all in halides, and a like calculation of neutral oxygen vacancies was 0.8 eV off."}, "notes": ["Only the nearest neighbours are listed, so longer bonds may be left out."], "caution": "Some of these results are doubtful; see the notes after them.", "values": {"host_band_gap_eV": 1.24, "stable_charges": [0, -1], "transition_levels": [{"charges": "0/-1", "above_valence_band_eV": 0.15, "below_conduction_band_eV": 1.09}], "formation_energy_with_fermi_level_at_valence_band_top_eV": {"+1": 1.15, "0": 0.71, "-1": 0.86}, "formation_energy_with_fermi_level_in_mid_gap_eV": 0.24, "growth_for_these_energies": {"favours_the_defect": "most", "chemical_potentials_from_elements_at_0_K_eV": {"Na": 0.0, "Ca": -0.61}, "in_equilibrium_with": ["H₂ gas at 1000 K and 1 bar", "elemental Na", "solid Li₂CaGe from OQMD", "solid Ca₅Ge₃H from the Materials Project"]}, "unpaired_electrons": {"0": 1, "-1": 0}}, "structure": {"cell": {"a": 9.822, "b": 13.714, "c": 8.727}, "sites": [["Li", "4c", 0.135, 0.25, 0.2443], ["Ca", "4c", 0.3838, 0.25, 0.8047], ["Ca", "8d", 0.0892, 0.1101, 0.945], ["Ca", "8d", 0.1135, 0.6105, 0.6698], ["Ca", "8d", 0.1847, 0.119, 0.5457], ["Ge", "4c", 0.3929, 0.25, 0.4235], ["Ge", "8d", 0.1317, 0.5251, 0.2875], ["H", "4c", 0.0234, 0.25, 0.4597], ["H", "4c", 0.1334, 0.25, 0.748], ["H", "4c", 0.2479, 0.25, 0.0408]], "relaxed_in": "r²SCAN", "starting_structure": "a calculated one from the Materials Project"}, "ground_state": {"method": "r²SCAN", "program": "our DFT code", "energy_above_hull_meV_per_atom": 0, "magnetic_order": "none"}, "notes_on_the_results": {"notes": ["Charges from +1 to −1 were calculated, in a supercell of 112 atoms whose images lie 13.1 Å apart. There, at one mean-value k-point, away from Γ, VASP relaxed twelve defect structures with PBEsol, and then, with r²SCAN, the best at each charge that the defect held. A relaxation stops, often at its first step in the second functional, once it is predicted to gain under 4 meV more in the first or 8 meV in the second, and that gain is counted. One that runs out of steps may have up to 50 meV left. The size correction (after Kumagai and Oba) uses a static permittivity of 21 to 31 by axis. Of three sites it is on the one that is lowest at a charge of −1, by 0.05 and 0.11 eV in PBEsol. Its other charges were started only there, and on another site its levels may differ. Of the four sites that Ca has, only three were calculated.", "Aligned by the mean electrostatic potential, HSE06's valence-band top lies 0.16 eV below r²SCAN's, and its conduction-band bottom 0.10 eV above r²SCAN's, whose gap is 0.99 eV with the supercell's settings. Unless it is said below, a deep level stays put while those edges move, so its depth changes by that edge's shift.", "No positive state was found to be stable in the gap (though the crossing (+1/0) lies only 0.43 eV inside the valence band). At a charge of 0 the hole has a wide orbital made of the band's own states, so that hole's energy is counted from the valence-band top, and moves with it from r²SCAN to HSE06.", "At a charge of −1, it has 2 H at 2.82 to 2.91 Å, 4 Ge at 2.99 to 3.68 Å and 1 Li at 3.30 Å, where Ca had 2 H at 2.61 Å, 4 Ge at 2.95 to 3.54 Å and 1 Li at 3.27 Å. At a charge of 0, with one unpaired electron and 49% of the atoms' spin on two Ge, it has 2 H at 2.80 to 2.88 Å, 4 Ge at 3.00 to 3.66 Å and 1 Li at 3.31 Å, where Ca had 2 H at 2.61 Å, 4 Ge at 2.95 to 3.54 Å and 1 Li at 3.27 Å.", "At a charge of +1 it or the atoms near it can rearrange, but the best such structure that was found misses being stable by 0.43 eV where it comes nearest: it has 2 H at 2.28 to 3.00 Å and 4 Ge at 3.12 to 3.58 Å, where Ca had 2 H at 2.61 Å and 4 Ge at 2.95 to 3.54 Å, and one H atom has moved 2.8 Å off its site, and one Ge and one H have formed a bond of 1.62 Å.", "The following capture's numbers are only for information, and aren't settled, since a carrier has a wide orbital, which so small a cell confines. At a charge of 0 the defect can capture an electron from the conduction-band bottom, which frees 1.09 eV. The atoms then move, by 1.5 amu^½ Å in mass-weighted distance, and give 0.15 eV to phonons, so the emission peaks at 0.94 eV. Of that relaxation, 0.06 eV is the correction for the cell's size, mostly for the ions' polarisation beyond it. The motion and its forces are only those within the cell. By the forces that set off that motion, the phonons' mean energy is 40 meV, and so the Huang–Rhys factor is 3.7. That makes the band 0.18 eV wide at half its height in the cold, and 0.23 eV at 300 K. The two states' parabolas cross 1.5 eV up, which is the classical barrier to capture without light. Any error in HSE06's gap passes into these energies.", "Not every starting structure settled in the search for a distortion that traps a hole at a charge of −1, so a lower state at a charge of 0 may have been missed.", "H₂ is taken as no richer than at 1000 K and 1 bar, and all else is at 0 K. With the Fermi level less than 0.38 eV below the conduction-band bottom its energy is below zero, so it would form until it had pushed the Fermi level back.", "The remaining notes are on the crystal's structure and ground state.", "At its size, the gap in r²SCAN is typically 20 to 40% too narrow, by our tests, and can be under half the real one."]}, "run_times": {"this_property": ["Our DFT code, r²SCAN single point (56 atoms, 8 k-points): 48 s on 4 vCPUs (Intel Xeon).", "Our DFT code, HSE06 single point with band energies (56 atoms, 4 k-points, bands at 1 k-point): 3.8 min on 32 vCPUs (Intel Xeon).", "Our DFT code, r²SCAN single point with band energies (56 atoms, 24 k-points, bands at 4 k-points): 18 s on 16 vCPUs (AMD EPYC).", "Our DFT code, r²SCAN DFPT Γ-point phonons, permittivity and Born charges with their ground state (56 atoms, 24 k-points, further k-points of its own for the field's response): 9.5 min on 16 vCPUs (AMD EPYC).", "pydefect, finite-size charge corrections, 14 runs: 2 to 4 s each on 4 vCPUs, summing to 30 s.", "Its runs, timed or not, include those on the perfect crystal, and any on an element, but not those behind its hull of competing phases."]}}